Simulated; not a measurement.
{"formula": "Sc2HfCo2", "space_group": "Cmmm", "property": "orbital make-up of the electronic states", "method": {"name": "r²SCAN, with Löwdin's projections of the states", "program": "our DFT code", "known_error": "In our tests on 61 crystals, our DFT code and VASP agreed within 0.05 eV on a centre and 1 point on a share nine times in ten, but another choice of orbitals often changes a share by 10 to 60% of itself, and typically moves a centre by 0.1 eV, or by 0.3 for an early metal's d and 0.7 for a metal's p."}, "notes": ["Our DFT code projects the states on free atoms' orbitals, made orthogonal by Löwdin's method, and our own script averages over energy, so counts and shares are approximate.", "A shell's centre is the mean energy of the middle 80% of its filled states, over all its element's atoms, and its marks are the means around their 10% and 90% points. Its count includes its share of the bonds, so a formally empty shell has one too.", "Energies are from the Fermi level, and states are counted down to −12 eV, or −17 for Sc 3d and Hf 5d. A shell may have gaps between its marks, so its centre is a mean and needn't be a level. Weight in a distant band can pull a mark far out, and the centre too.", "Densities of states are of both spins, and are converged to about 5%, except beside narrow peaks and in dips. Those at the Fermi level are averaged over about 0.1 eV, so beside a steep edge they take in its tail.", "The rest of the states lies in shells that aren't named, such as most elements' outer s, or in no orbital, as between the atoms. Most metals' empty p shells aren't projected on, so their neighbours' counts and shares take in part of that weight.", "The d shell of Sc is wide enough to take in part of the neighbours' states, so its weight in the filled states and at the Fermi level can be too high.", "These states are calculated without spin–orbit coupling, which would split Hf 5d.", "The remaining notes are on the crystal's structure and ground state.", "r²SCAN puts the magnetic metals Cr, Fe and Co too low in energy beside many of their compounds, so one that has been made can seem unstable, most of all where that element is among its competing phases.", "r²SCAN can give a metal moments that are too large, or that the real one lacks, and can choose the wrong order."], "values": {"filled_shells": {"Sc 3d": {"electrons_per_atom": 1.9, "centre_eV": -1.48, "lower_mark_eV": -3.2, "upper_mark_eV": -0.3}, "Hf 5d": {"electrons_per_atom": 3.2, "centre_eV": -2.69, "lower_mark_eV": -4.3, "upper_mark_eV": -0.9}, "Co 3d": {"electrons_per_atom": 7.8, "centre_eV": -2.25, "lower_mark_eV": -3.5, "upper_mark_eV": -1.2}}, "states_at_the_fermi_level_per_eV_per_atom": 0.5, "mean_states_per_eV_per_atom_in_ranges_from_the_fermi_level": {"−1.5 to 0 eV": 0.96, "−0.3 to 0 eV": 0.48, "0 to 0.3 eV": 0.52, "0 to 1.5 eV": 1.02}, "shares_at_the_fermi_level_percent": {"Sc 3d": 49, "Co 3d": 15, "Hf 5d": 15, "the rest": 21}, "states_at_the_fermi_level_per_eV_per_atom_of_its_element": {"Sc 3d": 0.61, "Hf 5d": 0.37, "Co 3d": 0.19}}, "structure": {"cell": {"a": 3.148, "b": 18.782, "c": 3.102}, "sites": [["Sc", "4i", 0, 0.1677, 0], ["Hf", "2a", 0, 0, 0], ["Co", "4j", 0, 0.4169, 0.5]], "relaxed_in": "r²SCAN", "starting_structure": "a calculated one from the Alexandria database"}, "ground_state": {"method": "r²SCAN", "program": "our DFT code", "energy_above_hull_meV_per_atom": 68, "magnetic_order": "antiferromagnetic"}, "notes_on_the_results": {"notes": ["Within 1.5 eV of the Fermi level the density of states, per eV and atom and averaged over about 0.1 eV, is highest (2.10) at −1.45 eV. Within 1.5 eV of the Fermi level it is lowest (0.44) at −0.10 eV."]}, "run_times": {"this_property": ["Our DFT code, r²SCAN single point with density of states (10 atoms, 363 k-points, 1,764-point k-mesh for the density of states, spin-polarised): 89 s on 16 vCPUs (Intel Xeon)."]}}